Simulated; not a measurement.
{"formula": "NiGa5", "space_group": "I4/mcm", "property": "surface energy and work function", "of": {"face": "(1 0 1)", "termination": "half a plane of Ga, with Ga at 1.06 Å, Ni at 1.29 Å, Ga at 1.52 Å, 3 Ga at 2.60 Å and Ga at 3.69 Å beneath it as cut"}, "method": {"name": "r²SCAN on a slab", "program": "dft", "known_error": "In our r²SCAN tests, work functions were 0.2 eV too low on average and up to 0.7 (37 faces of 16 crystals), and five elements' mean surface energies within 21% of measurement; compounds' are untested."}, "notes": ["The slab has no spin, so any moment that Ni would take up at the face is left out.", "The surface stress is rough: in our test on one face of a metal, it went from 0.8 to 1.9 N/m with the mesh and the thickness.", "The cut leaves half of one plane on each side, and a face that ends in a whole plane can have very different values.", "The cut breaks 33.3 Ga–Ga (2.67 to 2.79 Å) and 13.9 Ni–Ga (2.40 to 2.60 Å) bonds per nm², for the two new faces together.", "The slab is bare and stoichiometric. A learned potential (PET-OMat) chose its cut and starting positions, from which r²SCAN relaxed it. A reconstruction may have been missed, and no other thickness was tried."], "caution": "Some of these results are doubtful; see the notes after them.", "values": {"surface_energy_J_per_m2": 0.89, "work_function_eV": 4.39, "tensile_surface_stress_averaged_over_directions_N_per_m": 1.7, "outer_atoms_move_out_from_slab_middle_A": {"Ga": {"least": -0.42, "greatest": -0.12}}}, "structure": {"cell": {"a": 6.276, "c": 9.604}, "sites": [["Ni", "4a", 0, 0, 0.25], ["Ga", "4c", 0, 0, 0], ["Ga", "16l", 0.1505, 0.6505, 0.1431]], "relaxed_in": "r²SCAN", "starting_structure": "a calculated one from the Materials Project", "slab": {"atoms": 48, "thickness_A": 10.5, "surface_cell": {"a": 6.54, "b": 11.02, "gamma": 92.7}}}, "ground_state": {"method": "r²SCAN", "program": "dft", "energy_above_hull_meV_per_atom": 35, "magnetic_order": "none"}, "notes_on_the_results": {"notes": ["Relaxing forms new Ga–Ga bonds of 2.70 Å in place of severed ones.", "It moves Ga atoms by up to 2.3 Å, so the values are of a face that has rearranged, and may no longer end as it was cut.", "Another cut of this face gives 0.89 J/m²."]}, "run_times": {"this_property": ["The learned potential PET-OMat, first guess at the structure, which DFT may not use (12 atoms): 10 s on 4 vCPUs (Intel Xeon).", "The learned potential PET-OMat, screening and relaxations of candidate slabs, 3 runs (at most 112 atoms): from 97 s (1 face) to 7.9 min (12 faces) on 16 vCPUs (AMD EPYC), summing to 11 min.", "r²SCAN relaxation in a fixed cell (36 atoms, 36 k-points, cell with vacuum, 5 steps): 1.7 min on 4 vCPUs (AMD EPYC).", "r²SCAN relaxation in a fixed cell (48 atoms, 24 k-points, cell with vacuum, 7 steps): 94 s on 16 vCPUs (AMD EPYC).", "r²SCAN single point, 3 runs: from 65 s (12 atoms, 1,215 k-points) to 4.6 min (24 atoms, 585 k-points) on 4 vCPUs, summing to 7.8 min.", "r²SCAN single point (48 atoms, 45 k-points, cell with vacuum): 56 s on 16 vCPUs (AMD EPYC).", "r²SCAN relaxation in a fixed cell (48 atoms, 24 k-points, cell with vacuum, 15 steps): 3.1 min on 16 vCPUs (AMD EPYC).", "r²SCAN relaxation in a fixed cell, 2 runs (36 atoms, 36 k-points, cell with vacuum): 83 s (6 steps) and 2.3 min (5 steps) on 4 vCPUs.", "r²SCAN single point (48 atoms, 45 k-points, cell with vacuum): 94 s on 16 vCPUs (AMD EPYC).", "r²SCAN single point, 3 runs: from 1.9 min (12 atoms, 1,134 k-points) to 6.5 min (36 atoms, 81 k-points, cell with vacuum) on 4 vCPUs, summing to 10 min.", "Together these used 6.5 vCPU-hours.", "These runs were for 5 cuts of its faces together."]}}